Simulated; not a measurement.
{"formula": "TlY2AgS4", "space_group": "Cmcm", "property": "orbital make-up of the electronic states", "method": {"name": "r²SCAN, with Löwdin's projections of the states", "program": "our DFT code", "known_error": "In our tests on 61 crystals, our DFT code and VASP agreed within 0.05 eV on a centre and 1 point on a share nine times in ten, but another choice of orbitals often changes a share by 10 to 60% of itself, and typically moves a centre by 0.1 eV, or by 0.3 for an early metal's d and 0.7 for a metal's p."}, "notes": ["Our DFT code projects the states on free atoms' orbitals, made orthogonal by Löwdin's method, and our own script averages over energy, so counts and shares are approximate.", "A shell's centre is the mean energy of the middle 80% of its filled states, over all its element's atoms, and its marks are the means around their 10% and 90% points. Its count includes its share of the bonds, so a formally empty shell has one too.", "Energies are from the valence-band top, and states are counted down to −12 eV, or −17 for Tl 6s, Tl 6p, Y 4d and S 3p. A shell may have gaps between its marks, so its centre is a mean and needn't be a level. Weight in a distant band can pull a mark far out, and the centre too.", "The shares of the highest filled and the lowest empty state are means over any states that are degenerate with them. Those within 0.3 eV can differ, since a flatter band nearby can outweigh that state.", "The rest of the states lies in shells that aren't named, such as most elements' outer s, or in no orbital, as between the atoms. Most metals' empty p shells aren't projected on, so their neighbours' counts and shares take in part of that weight.", "The d shell of Y is wide enough to take in part of the neighbours' states, so its weight in the filled states can be too high.", "These states are calculated without spin–orbit coupling, which would split Tl 6p.", "The remaining notes are on the crystal's structure and ground state.", "r²SCAN puts Cu's and Ag's filled d levels too high, so such a compound's gap is typically 0.6 to 1.1 eV too narrow, and can close."], "structure": {"cell": {"a": 4.03, "b": 13.416, "c": 14.324}, "sites": [["Tl", "4c", 0, 0.1132, 0.25], ["Ag", "4c", 0, 0.8282, 0.25], ["Y", "8f", 0, 0.3682, 0.0652], ["S", "4a", 0, 0, 0], ["S", "4c", 0, 0.4406, 0.25], ["S", "8f", 0, 0.2642, 0.5997]], "relaxed_in": "r²SCAN", "starting_structure": "a calculated one from the Alexandria database"}, "values": {"filled_shells": {"Tl 6s": {"electrons_per_atom": 1.9, "centre_eV": -4.4, "lower_mark_eV": -6.0, "upper_mark_eV": -1.2}, "Tl 6p": {"electrons_per_atom": 0.9, "centre_eV": null, "lower_mark_eV": null, "upper_mark_eV": -1.5}, "Ag 4d": {"electrons_per_atom": 9.7, "centre_eV": -4.09, "lower_mark_eV": -5.1, "upper_mark_eV": -1.7}, "Y 4d": {"electrons_per_atom": 1.7, "centre_eV": null, "lower_mark_eV": null, "upper_mark_eV": -1.6}, "S 3p": {"electrons_per_atom": 4.8, "centre_eV": -2.75, "lower_mark_eV": -4.9, "upper_mark_eV": -1.1}}, "shares_within_0.3_eV_of_the_valence_band_top_percent": {"S 3p": 65, "Ag 4d": 15, "Tl 6s": 12, "Y 4d": 4, "Tl 6p": 1, "the rest": 4}, "shares_within_0.3_eV_of_the_conduction_band_bottom_percent": {"Y 4d": 80, "S 3p": 10, "Tl 6p": 2, "Ag 4d": 1, "the rest": 8}, "shares_of_the_highest_filled_state_percent": {"S 3p": 66, "Ag 4d": 14, "Tl 6s": 13, "Y 4d": 3, "the rest": 4}, "shares_of_the_lowest_empty_state_percent": {"Y 4d": 81, "S 3p": 6, "Tl 6p": 4, "the rest": 8}}, "ground_state": {"method": "r²SCAN", "program": "our DFT code", "energy_above_hull_meV_per_atom": 33, "magnetic_order": "none"}, "notes_on_the_results": {"notes": ["Part of Tl 6p lies far down, among the s bands, which pull its lower mark down to −12.7 eV, and can pull its centre too, which comes out at −4.78 eV, so neither is given as a value.", "Part of Y 4d lies far down, among the s bands, which pull its lower mark down to −11.9 eV, and can pull its centre too, which comes out at −3.91 eV, so neither is given as a value."]}, "run_times": {"this_property": ["Our DFT code, r²SCAN single point with density of states (16 atoms, 147 k-points, 784-point k-mesh for the density of states): 2.7 min on 16 vCPUs (Intel Xeon)."]}}